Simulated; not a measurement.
{"formula": "Y2VO4(AsO4)", "space_group": "I-4m2", "property": "elastic stiffness", "method": {"name": "r²SCAN, from the stresses under strains of about 1% with the atoms relaxed, at 0 K", "program": "dft", "known_error": "In our tests of r²SCAN on semiconductors and insulators without moments, the bulk modulus was typically 6% from the measured one (167 crystals), and the shear modulus 4%, mostly too high (57)."}, "notes": ["The constants are the independent ones, in Voigt's notation, with x along a and y in the plane of a and b.", "The first three moduli are a polycrystal's, as Hill's means of Reuss's and Voigt's bounds, and they give the sound speeds and the Debye temperature. The hydrostatic bulk modulus is a single crystal's, in the limit of zero pressure. The minimum conductivity is Cahill's estimate of what vibrations alone would carry in the same solid fully disordered, at high temperature, and isn't the crystal's.", "An elastically stable crystal can still have unstable vibrations.", "The remaining notes are on the crystal's structure and ground state.", "In our tests on thirteen oxides of pentavalent V, the gap in r²SCAN was from 13% narrower than the measured one to 30% wider, and more often wider."], "caution": "Some of these results are doubtful; see the notes after them.", "structure": {"cell": {"a": 7.099, "c": 6.291}, "sites": [["Y", "2a", 0, 0, 0], ["Y", "2c", 0, 0.5, 0.25], ["V", "2b", 0, 0, 0.5], ["As", "2d", 0, 0.5, 0.75], ["O", "8i", 0.1837, 0, 0.6747], ["O", "8i", 0.3187, 0, 0.0765]], "relaxed_in": "r²SCAN", "starting_structure": "a calculated one, made by putting other elements into a structure from the Materials Project or the Crystallography Open Database and relaxing it with the learned potential PET-OMat"}, "values": {"bulk_modulus_GPa": 139, "shear_modulus_GPa": 56.1, "young_modulus_GPa": 148, "poisson_ratio": 0.32, "elastically_stable": true, "elastic_constants_GPa": {"C11": 250, "C12": 44.7, "C13": 90.9, "C33": 326, "C44": 57.2, "C66": 18.5}, "density_g_per_cm3": 4.52, "hydrostatic_bulk_modulus_GPa": 136, "bulk_modulus_bounds_GPa": [136, 142], "shear_modulus_bounds_GPa": [45.7, 66.5], "universal_anisotropy_index": 2.3, "bulk_over_shear_modulus": 2.48, "young_moduli_along_x_y_z_GPa": [223, 223, 270], "linear_compressibilities_along_x_y_z_per_TPa": [2.96, 2.96, 1.42], "longitudinal_sound_speed_km_per_s": 6.88, "transverse_sound_speed_km_per_s": 3.52, "mean_sound_speed_km_per_s": 3.95, "debye_temperature_K": 497, "minimum_lattice_thermal_conductivity_W_per_m_K": 1.4}, "ground_state": {"method": "r²SCAN", "program": "dft", "energy_above_hull_meV_per_atom": 0, "magnetic_order": "none"}, "notes_on_the_results": {"notes": ["The crystal is so anisotropic that its polycrystal's shear modulus, and what follows from that, is only a rough guide."]}, "run_times": {"this_property": ["r²SCAN relaxation in a fixed cell for the elastic constants, 3 runs (12 atoms, 5×5×5 k-mesh): from 14 s to 18 s (both of those: 5 steps) on 16 vCPUs (AMD EPYC), summing to 46 s.", "r²SCAN relaxation in a fixed cell for the elastic constants (12 atoms, 5×5×5 k-mesh, 4 steps): 39 s on 4 vCPUs (AMD EPYC).", "Together these used 15 vCPU-minutes."]}}